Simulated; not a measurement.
{"title": "On bare rutile SnO₂(110), SO₂Cl₂ hands one Cl to one Sn atom, while the rest of it bonds to an O atom", "sort": "barrier of a ligand's transfer to an oxide", "process": "A model of a step in thermal atomic layer etching. Materials and reagents are varied systematically, so this pair needn't be a known or workable etch.", "equation": "O* + SO₂Cl₂ → O–SO₂Cl* + Cl*", "notation": "A star marks what is bound to the surface. Each gas is the one written molecule, though some would condense or form dimers, as those of Al and Ga do strongly.", "surface": "bare rutile SnO₂(110). The reacting atom is one of the top Sn atoms, chosen for its low coordination. It starts with 5 O as neighbours. Only paths that hand the ligand to that atom were searched.", "series": [{"series": "On oxides, SO₂Cl₂ hands one Cl to a metal atom, while the rest of it bonds to an O atom", "what_changes": "the surface", "here": "bare rutile SnO₂(110)"}, {"series": "On the (110) face of a rutile dioxide, SO₂Cl₂ hands one Cl to a metal atom, while the rest of it bonds to an O atom", "what_changes": "the compound", "here": "SnO₂"}, {"series": "On bare rutile SnO₂(110), a reagent hands one Cl to one Sn atom, while the rest of it bonds to an O atom", "what_changes": "the reagent", "here": "SO₂Cl₂"}], "method": {"slab": "The slab was cut from the bulk crystal, with 4 trilayers, of which the lowest 2 are held. Its back is bare and relaxed. For this record DFT relaxed all but the 72 held atoms of the slab's 144 (Sn₄₈O₉₆), in a periodic cell of 11.71 by 11.71 Å at 70° (1.29 nm²) that is 30 Å high.", "dft": "Plane-wave PAW DFT, with a cutoff of 540 eV (around which the plane waves fade out), the Γ point alone, Gaussian smearing of 0.02 eV and a dipole correction. Each gas is one molecule in a box, at the same cutoff. Structures were converged on r²SCAN+rVV10's own forces, to 0.03 eV/Å unless a doubt says otherwise, by our optimiser, in which a learned potential only chooses the next point. Each energy is then a single point with a search for lower electronic states, magnetic ones included. The values in HSE06-D3(BJ), rev-vdW-DF2, RPBE and ωB97M-V are such single points on r²SCAN+rVV10's structures, and not those methods' own minima or saddles. RPBE has no dispersion term, so can put a state that dispersion binds, as it does a large adsorbed molecule, far too high.", "search": "Paths were searched with the potential PET-MAD (PET-MAD-S 1.6, learned from r²SCAN without spin), with D3(BJ) added. From 16 choices of reacting atoms it relaxed 198 poses with the bonds half made, tried to climb from 14 of them to saddles, and drove the bonds from 20 other starts, and found 28 paths, repeats included. The choices were of these sorts: S goes to a bridging O that isn't bonded to that Sn atom; S goes to a bridging O of the same Sn atom. 2 of the lowest paths were then tried in DFT. The record gives one that runs downhill from the gas if there is one, and otherwise the lowest, preferring those without side reactions. Each saddle has a negative curvature in DFT, and was followed down on both sides. A lower path, or another reaction altogether, may exist. Any barrier between the gas and the path's start wasn't searched for in DFT.", "zero_point_terms": "They are harmonic, from the vibrations of 14 atoms at and around the reacting bonds, with all the others held.", "warnings": "The optimiser's points go through the program's interface for dynamics, which can warn of a trajectory's energy whenever the search jumps to an unrelated structure. A real change of electronic state at a given structure shows against its single point, and is then listed as a doubt."}, "known_errors": ["This sort of step hasn't been checked against measurements on surfaces.", "A search with twice the effort and another seed led DFT to a highest saddle or a product over 0.1 eV lower in 8 of 28 repeated cases (by up to 1.19 eV), and to another sort of outcome in 3. On bare oxides alone, it found a lower one in 4 of 7. A finer k-mesh changed 14 cases' energies by 0.003 eV on average (0.4% of their mean size), and by at most 0.01.", "Molecules and crystals passed our check of the changes between like cases, against measured or tabulated enthalpies, which include the vibrations that these energies lack. r²SCAN+rVV10's mean errors, with their shares of the enthalpies' mean size, were 0.17 eV (5%) for 19 sublimations of halides, 0.10 eV (9%) for 13 gaseous dimers and adducts, 0.31 eV (33%) for 9 gas reactions that each exchange two to four F for Cl (half of it from InF₃ alone) and 0.33 eV (35%) for 4 reactions that form gaseous acetylacetonates. In the first two groups its values mostly lie above the enthalpies. On r²SCAN+rVV10's structures the four shares were 4, 8, 50 and 52% in HSE06-D3(BJ); 11, 10, 39 and 46% in rev-vdW-DF2; 43, 42, 41 and 53% in RPBE; 4, 5, 35 and 24% in ωB97M-V.", "Energies are electronic ones, extrapolated to no smearing, with no zero-point, thermal or entropy terms and no spin–orbit coupling. They hold for this slab and coverage, and the slab's size wasn't varied for this case.", "Products in which the halogen has also taken the site of one of the surface's O weren't sought, so the series leave out the few that turned up. "], "doubts": ["Binding on this face changes with the number of layers. On the bare slab, split water is bound about 0.1 eV (6%) more weakly than with five or six.", "Some of these results are doubtful; see the notes after them."], "reacting_bonds": {"site_and_mechanism": "S goes to a bridging O that isn't bonded to that Sn atom", "bonds_to_form": ["Cl149–Sn116", "S145–O143"], "bonds_to_break": ["S145–Cl149"]}, "outcome": "One saddle was found on the path.", "values": [{"quantity": "barrier", "definition": "The energy of the saddle less that of the adsorbed complex. The path itself starts 0.61 eV above the latter, and no barrier between those two was calculated.", "eV": {"r²SCAN+rVV10": 1.2, "HSE06-D3(BJ)": 1.38, "rev-vdW-DF2": 0.98, "RPBE": 0.96, "ωB97M-V": 1.63}, "agreement": "The slab's 4 methods with dispersion span 0.65 eV, or 54% of r²SCAN+rVV10's value.", "zero_point_term_to_add_eV": {"r²SCAN+rVV10": -0.03}}, {"quantity": "saddle's energy from the gas", "definition": "The energy of the saddle less that of the reactants apart. It's negative where the saddle lies below the gas's level.", "eV": {"r²SCAN+rVV10": -0.04, "HSE06-D3(BJ)": 0.11, "rev-vdW-DF2": 0.09, "RPBE": 1.06, "ωB97M-V": 0.2}, "agreement": "The slab's 4 methods with dispersion disagree on the sign, and span 0.24 eV. RPBE, without dispersion, has the opposite sign to r²SCAN+rVV10.", "zero_point_term_to_add_eV": {"r²SCAN+rVV10": 0.0}}, {"quantity": "reverse barrier", "definition": "The energy of the saddle less that of the path's end.", "eV": {"r²SCAN+rVV10": 2.45, "HSE06-D3(BJ)": 2.78, "rev-vdW-DF2": 2.08, "RPBE": 1.99, "ωB97M-V": 2.94}, "agreement": "The slab's 4 methods with dispersion span 0.86 eV, or 35% of r²SCAN+rVV10's value.", "zero_point_term_to_add_eV": {"r²SCAN+rVV10": -0.04}}, {"quantity": "largest rise", "definition": "Each method's own largest rise from one state to a later one, between the reactants and the products, among the states that it calculated. In r²SCAN+rVV10 it's from the adsorbed complex to the saddle.", "eV": {"r²SCAN+rVV10": 1.2, "HSE06-D3(BJ)": 1.38, "rev-vdW-DF2": 0.98, "RPBE": 1.06, "ωB97M-V": 1.63}, "agreement": "The slab's 4 methods with dispersion span 0.65 eV, or 54% of r²SCAN+rVV10's value.", "zero_point_term_to_add_eV": {"r²SCAN+rVV10": -0.03}}, {"quantity": "adsorption energy", "definition": "The energy of the adsorbed complex less that of the reactants apart. It's negative where the gas binds, before it reacts. Only places near the reacting sites were searched.", "eV": {"r²SCAN+rVV10": -1.24, "HSE06-D3(BJ)": -1.27, "rev-vdW-DF2": -0.89, "RPBE": 0.1, "ωB97M-V": -1.43}, "agreement": "The slab's 4 methods with dispersion agree on the sign, and span 0.54 eV, or 44% of r²SCAN+rVV10's value. RPBE, without dispersion, has the opposite sign to r²SCAN+rVV10.", "zero_point_term_to_add_eV": {"r²SCAN+rVV10": 0.03}}, {"quantity": "reaction energy", "definition": "The energy of the path's end less that of the reactants apart. It's negative where the step releases energy. The product is the minimum in which this path ends, and may not be the lowest.", "eV": {"r²SCAN+rVV10": -2.49, "HSE06-D3(BJ)": -2.68, "rev-vdW-DF2": -1.99, "RPBE": -0.93, "ωB97M-V": -2.74}, "agreement": "The slab's 4 methods with dispersion agree on the sign, and span 0.75 eV, or 30% of r²SCAN+rVV10's value. RPBE, without dispersion, has the same sign as r²SCAN+rVV10.", "zero_point_term_to_add_eV": {"r²SCAN+rVV10": 0.04}}, {"quantity": "reaction energy to the lowest product found", "definition": "The same equation's energy, to the lowest product of a separate search over sites and conformers, which a learned potential proposed and DFT relaxed. No path to that product was calculated. This case's series take this value. Its route or site: S goes to a bridging O that isn't bonded to that Sn atom. In it Sn116 is bonded to O127, O128, O134, O133, O104 and Cl148; O140 is bonded to S145, Sn122 and Sn121; S145 is bonded to O146, O147, O140 and Cl149; Cl148 is bonded to Sn116.", "eV": {"r²SCAN+rVV10": -3.05, "HSE06-D3(BJ)": -3.23, "rev-vdW-DF2": -2.42, "RPBE": -1.23, "ωB97M-V": -3.35}, "agreement": "The slab's 4 methods with dispersion agree on the sign, and span 0.93 eV, or 30% of r²SCAN+rVV10's value. RPBE, without dispersion, has the same sign as r²SCAN+rVV10."}], "rate_constants": {"about": "log₁₀ of rates in s⁻¹ over one saddle at one site, by harmonic transition-state theory. Each takes its method's energies, and r²SCAN+rVV10's quantum vibrations of the atoms that the zero-point terms cover, with those under 50 cm⁻¹ raised to that. The spread is that of the methods with dispersion. It isn't the whole error, since tunnelling, other paths, anharmonic motion and the other atoms' entropy are left out. None is given where a barrier is too low for the theory, or from a molecule that the method binds by under 3kT. They haven't been checked against measurements, and aren't rates of growth or etching.", "tables": [{"of": "From the gas over the saddle. It's for a free site and an ideal gas at 1 Torr, and holds while adsorbed molecules mostly desorb again. None is given where they would mostly fill the site.", "rates": [{"celsius": 150, "log10_per_second": {"r²SCAN+rVV10": null, "HSE06-D3(BJ)": null, "rev-vdW-DF2": -1.2, "RPBE": -12.7, "ωB97M-V": null}}, {"celsius": 250, "log10_per_second": {"r²SCAN+rVV10": 0.5, "HSE06-D3(BJ)": -1.0, "rev-vdW-DF2": -0.8, "RPBE": -10.2, "ωB97M-V": null}}, {"celsius": 350, "log10_per_second": {"r²SCAN+rVV10": 0.5, "HSE06-D3(BJ)": -0.7, "rev-vdW-DF2": -0.5, "RPBE": -8.4, "ωB97M-V": -1.4}, "spread_in_decades": 1.9}]}, {"of": "From the adsorbed complex over the saddle. The molecule can desorb instead, so this doesn't rank gases by how readily they react.", "rates": [{"celsius": 150, "log10_per_second": {"r²SCAN+rVV10": -1.4, "HSE06-D3(BJ)": -3.6, "rev-vdW-DF2": 1.2, "RPBE": null, "ωB97M-V": -6.6}, "spread_in_decades": 7.8}, {"celsius": 250, "log10_per_second": {"r²SCAN+rVV10": 1.3, "HSE06-D3(BJ)": -0.5, "rev-vdW-DF2": 3.4, "RPBE": null, "ωB97M-V": -2.9}, "spread_in_decades": 6.3}, {"celsius": 350, "log10_per_second": {"r²SCAN+rVV10": 3.2, "HSE06-D3(BJ)": 1.7, "rev-vdW-DF2": 4.9, "RPBE": null, "ωB97M-V": -0.4}, "spread_in_decades": 5.3}]}, {"of": "Backwards from the path's end over the saddle.", "rates": [{"celsius": 150, "log10_per_second": {"r²SCAN+rVV10": -16.1, "HSE06-D3(BJ)": -20.1, "rev-vdW-DF2": -11.7, "RPBE": -10.7, "ωB97M-V": -22.1}, "spread_in_decades": 10.4}, {"celsius": 250, "log10_per_second": {"r²SCAN+rVV10": -10.6, "HSE06-D3(BJ)": -13.8, "rev-vdW-DF2": -7.0, "RPBE": -6.2, "ωB97M-V": -15.4}, "spread_in_decades": 8.4}, {"celsius": 350, "log10_per_second": {"r²SCAN+rVV10": -6.9, "HSE06-D3(BJ)": -9.6, "rev-vdW-DF2": -3.9, "RPBE": -3.1, "ωB97M-V": -10.9}, "spread_in_decades": 7.0}]}]}, "states": {"about": "All of these are r²SCAN+rVV10's, unless a key names another method. An atom's number is its place in the cell, and a bonded neighbour is any atom within about 1.3 times the sum of the covalent radii, which at a saddle can be a mere contact. Energies count from the surface before the step, with any arriving gas far away. An imaginary wavenumber is from DFT's curvature along a direction that the optimiser's model gave, so its size is a lower limit. Stiff vibrations are the harmonic ones above 1300 cm⁻¹, of the atoms around the reacting bonds alone. A slab's gap and edges are those of the whole thin slab at its k-points, surface states and underside included, so they aren't the material's own. Where a molecule has no bound empty level, its LUMO is a state of its box. The dipole is the whole cell's, and is positive where its positive end is on top.", "in_order": [{"state": "the surface before the step", "is": "a minimum", "bonded_neighbours_Å": {"Sn116": "O104 1.98, O127 2.05, O128 2.05, O134 2.05, O133 2.05", "O143": "Sn125 1.98, Sn124 1.98"}, "bader_charges_e": {"Sn116": 2.53, "O143": -1.22}, "gap_eV": {"r²SCAN+rVV10": 1.44, "HSE06-D3(BJ)": 2.43}, "band_edges_from_the_vacuum_eV": {"r²SCAN+rVV10": {"highest_filled": -7.84, "lowest_empty": -6.4}, "HSE06-D3(BJ)": {"highest_filled": -8.65, "lowest_empty": -6.22}}, "dipole_e_Å": -0.02}, {"state": "the arriving gas", "is": "a molecule of SO₂Cl₂", "lengths_Å": {"S145–Cl149": 2.03}, "stiff_vibrations_per_cm": [1442], "bonded_neighbours_Å": {"S145": "O147 1.42, O146 1.42, Cl149 2.03, Cl148 2.03", "Cl149": "S145 2.03"}, "bader_charges_e": {"S145": 2.97, "Cl149": -0.21}, "homo_lumo_gap_eV": {"r²SCAN+rVV10": 4.77, "HSE06-D3(BJ)": 5.97}}, {"state": "the adsorbed complex", "is": "a minimum off the path, the lowest that was found with the gas whole, which may lie at another site", "energy_eV": -1.24, "lengths_Å": {"S145–Cl149": 1.98, "O146–Sn117": 2.42, "O147–Sn118": 2.42}, "stiff_vibrations_per_cm": [1316], "bonded_neighbours_Å": {"Sn117": "O105 2.00, O135 2.04, O129 2.04, O128 2.05, O134 2.05, O146 2.42", "Sn118": "O106 2.00, O135 2.04, O129 2.04, O136 2.05, O130 2.05, O147 2.42", "S145": "O147 1.44, O146 1.44, Cl149 1.98, Cl148 1.98", "O146": "S145 1.44, Sn117 2.42", "O147": "S145 1.44, Sn118 2.42", "Cl149": "S145 1.98"}, "bader_charges_e": {"Sn117": 2.59, "Sn118": 2.59, "S145": 2.92, "O146": -1.32, "O147": -1.32, "Cl149": -0.1, "sum over the atoms from the gas": 0.06}, "gap_eV": {"r²SCAN+rVV10": 1.48, "HSE06-D3(BJ)": 2.47}, "dipole_e_Å": 0.91, "other_bonds_since_the_reactants": "Sn117–O146 and Sn118–O147 formed"}, {"state": "the path's start", "is": "a minimum", "energy_eV": -0.63, "lengths_Å": {"Cl149–Sn116": 2.9, "S145–O143": 3.31, "S145–Cl149": 2.11}}, {"state": "the saddle", "is": "a saddle", "energy_eV": -0.04, "lengths_Å": {"Cl149–Sn116": 2.56, "S145–O143": 2.1, "S145–Cl149": 2.45}, "angles_deg": {"S145–Cl149–Sn116": 121, "Cl149–S145–O143": 80}, "imaginary_wavenumber_per_cm": 125, "stiff_vibrations_per_cm": [1423], "bonded_neighbours_Å": {"Sn116": "O104 2.05, O128 2.07, O127 2.07, O134 2.07, O133 2.07, Cl149 2.56", "O143": "Sn124 2.05, Sn125 2.05, S145 2.10", "S145": "O147 1.42, O146 1.42, O143 2.10, Cl148 2.10, Cl149 2.45", "Cl149": "S145 2.45, Sn116 2.56"}, "bader_charges_e": {"Sn116": 2.53, "O143": -1.17, "S145": 2.91, "Cl149": -0.37, "sum over the atoms from the gas": -0.08}, "gap_eV": {"r²SCAN+rVV10": 1.44, "HSE06-D3(BJ)": 2.45}, "dipole_e_Å": 0.05}, {"state": "the path's end", "is": "a minimum", "energy_eV": -2.49, "lengths_Å": {"Cl149–Sn116": 2.35, "S145–O143": 1.58, "S145–Cl149": 4.39}, "stiff_vibrations_per_cm": [1399], "bonded_neighbours_Å": {"Sn116": "O134 2.08, O133 2.08, O127 2.10, O128 2.10, O104 2.11, Cl149 2.35", "O143": "S145 1.58, Sn125 2.24, Sn124 2.24", "S145": "O147 1.42, O146 1.42, O143 1.58, Cl148 2.00", "Cl149": "Sn116 2.35"}, "bader_charges_e": {"Sn116": 2.51, "O143": -1.35, "S145": 3.46, "Cl149": -0.58, "sum over the atoms from the gas": 0.01}, "gap_eV": {"r²SCAN+rVV10": 1.35, "HSE06-D3(BJ)": 2.28}, "dipole_e_Å": -0.15}]}, "structures": {"about": "Positions in Å of the reacting groups and the atoms that hold them, with the vacuum along +z. The minima and saddles are r²SCAN+rVV10's. The slab is periodic in its plane, so two bonded atoms may be printed a cell apart.", "the path's start": "O104 12.39 4.60 15.35; Sn116 12.42 4.56 17.36; Sn124 9.18 6.40 17.72; Sn125 11.80 8.24 17.72; O127 10.39 4.67 17.64; O128 13.01 6.51 17.64; O133 11.80 2.61 17.48; O134 14.46 4.47 17.48; O143 10.47 7.34 18.88; S145 11.80 5.45 21.25; O146 12.48 6.67 21.02; O147 10.42 5.23 21.03; Cl148 12.25 4.81 23.11; Cl149 12.84 3.96 20.17", "the saddle": "O104 12.41 4.57 15.39; Sn116 12.37 4.63 17.43; Sn124 9.13 6.38 17.65; Sn125 11.84 8.27 17.65; O127 10.31 4.70 17.42; O128 13.02 6.59 17.42; O133 11.78 2.65 17.61; O134 14.43 4.51 17.60; O143 10.60 7.16 18.85; S145 10.86 6.80 20.90; O146 11.59 8.02 20.96; O147 9.46 6.52 20.97; Cl148 11.49 5.90 22.69; Cl149 12.16 4.94 19.97", "the path's end": "O104 12.40 4.59 15.43; Sn116 12.42 4.56 17.54; Sn124 9.09 6.34 17.56; Sn125 11.89 8.30 17.56; O127 10.32 4.70 17.49; O128 13.00 6.58 17.49; O133 11.77 2.59 17.46; O134 14.49 4.49 17.46; O143 10.41 7.44 18.99; S145 9.88 8.19 20.28; O146 10.48 9.48 20.32; O147 8.47 8.06 20.33; Cl148 10.67 7.08 21.74; Cl149 12.39 4.60 19.89"}, "notes_on_the_results": {"doubts": ["The path's start lies 0.61 eV above the adsorbed complex. No path up to it was converged, so a higher saddle may lie there.", "In the adsorbed complex, from which the barrier counts, the gas is bonded to Sn117 and Sn118 and not to the reacting site. In r²SCAN+rVV10 0.61 eV of that value is its move from there to the path's start."]}, "run_times": ["search for a molecule's low forms with the learned potential OrbMol-v2 (5 atoms): 14 s on 8 vCPUs (AMD EPYC).", "search for the step's paths with the learned potential PET-MAD and D3(BJ) (149 atoms): 3,593 s on 16 vCPUs (AMD EPYC).", "r²SCAN+rVV10 relaxation, with the learned potential PET-MAD choosing the steps, 8 runs (144 to 149 atoms): 53 to 116 s each on 16 vCPUs (AMD EPYC, Intel Xeon).", "r²SCAN+rVV10 single point, with a search for lower electronic states, 11 runs (144 to 149 atoms): 79 to 354 s each on 16 vCPUs (AMD EPYC, Intel Xeon).", "r²SCAN+rVV10 relaxation of a molecule in the DFT code, with the learned potential PET-MAD choosing the steps (5 atoms): 28 s on 8 vCPUs (AMD EPYC).", "r²SCAN+rVV10 single point of a molecule in the DFT code, with a search for lower electronic states (5 atoms): 22 s on 8 vCPUs (AMD EPYC).", "r²SCAN+rVV10 search for saddles and their ends in the DFT code, with the learned potential PET-MAD choosing the steps (149 atoms): 443 s on 16 vCPUs (AMD EPYC).", "search for the lowest product with the learned potential PET-MAD and D3(BJ) (149 atoms): 482 s on 16 vCPUs (Intel Xeon).", "rev-vdW-DF2 single point, with a search for lower electronic states, 2 runs (144 to 149 atoms): 97 to 103 s each on 16 vCPUs (AMD EPYC, Intel Xeon).", "RPBE single point, with a search for lower electronic states, 2 runs (144 to 149 atoms): 117 to 126 s each on 16 vCPUs (Intel Xeon).", "HSE06-D3(BJ) single point, with a search for lower electronic states, 2 runs (144 to 149 atoms): 628 to 645 s each on 16 vCPUs (Intel Xeon, Intel Xeon Platinum 8488C).", "ωB97M-V single point, with a search for lower electronic states, 2 runs (144 to 149 atoms): 1,552 to 2,853 s each on 16 vCPUs (Intel Xeon, Intel Xeon Platinum 8488C).", "rev-vdW-DF2 single point of a molecule in the DFT code, with a search for lower electronic states (5 atoms): 23 s on 8 vCPUs (AMD EPYC).", "RPBE single point of a molecule in the DFT code, with a search for lower electronic states (5 atoms): 12 s on 8 vCPUs (AMD EPYC).", "HSE06-D3(BJ) single point of a molecule in the DFT code, with a search for lower electronic states (5 atoms): 20 s on 8 vCPUs (AMD EPYC).", "ωB97M-V single point of a molecule in the DFT code, with a search for lower electronic states (5 atoms): 39 s on 8 vCPUs (AMD EPYC).", "rev-vdW-DF2 single points on 3 structures in the DFT code, with a search for lower electronic states (149 atoms): 451 s on 16 vCPUs (Intel Xeon).", "RPBE single points on 3 structures in the DFT code, with a search for lower electronic states (149 atoms): 153 s on 16 vCPUs (AMD EPYC).", "HSE06-D3(BJ) single points on 3 structures in the DFT code, with a search for lower electronic states (149 atoms): 897 s on 16 vCPUs (AMD EPYC).", "ωB97M-V single points on 3 structures in the DFT code, with a search for lower electronic states (149 atoms): 3,839 s on 16 vCPUs (AMD EPYC).", "r²SCAN+rVV10 force constants by finite differences in the DFT code, 4 runs (144 to 149 atoms): 667 to 1,373 s each on 16 vCPUs (AMD EPYC, Intel Xeon 6975P-C).", "r²SCAN+rVV10 force constants by finite differences in the DFT code (5 atoms): 74 s on 8 vCPUs (AMD EPYC)."]}